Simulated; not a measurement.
{"title": "Selective deposition: Hf(NMe₂)₄ [tetrakis(dimethylamido)hafnium] on a layer of the inhibitor SiMe₂Cl₂ [dichlorodimethylsilane] on amorphous HfO₂ with 6.7 OH per nm²", "layer": {"each_molecule_binds_by": "SiMe₂Cl₂ + H* → SiC₂H₆Cl* + HCl", "molecules_in_the_full_cell": 4, "molecules_per_nm2": 3.3, "note": "The layer is taken as given here, whether or not it would form and last at a process's temperature."}, "notation": "A star marks what is bound to the surface, and an inhibitor's group is written as its formula in square brackets.", "series": [{"series": "Selective deposition: Hf(NMe₂)₄ [tetrakis(dimethylamido)hafnium] on a layer of SiMe₂Cl₂ [dichlorodimethylsilane] on each surface", "what_changes": "the surface"}, {"series": "Selective deposition: each precursor on a layer of SiMe₂Cl₂ [dichlorodimethylsilane] on amorphous HfO₂ with 6.7 OH per nm²", "what_changes": "the precursor"}, {"series": "Selective deposition: Hf(NMe₂)₄ [tetrakis(dimethylamido)hafnium] on a layer of each inhibitor on amorphous HfO₂ with 6.7 OH per nm²", "what_changes": "the inhibitor"}], "method": {"slab": "The slab was cut from a glass that the learned potential PET-MAD-S 1.6 quenched from the melt, and that r²SCAN+rVV10 relaxed to zero stress. Its lower part is held, and carries three split water molecules. That potential placed the water, and annealed the slab, and r²SCAN+rVV10 then chose among several forms. Learned potentials proposed the layer's packing. For this record DFT relaxed all but the 49 held atoms of the slab's 141 (Hf₂₈Si₄C₈H₃₄O₆₃Cl₄), in a periodic cell of 11.05 by 10.82 Å at 92° (1.19 nm²) that is 35 Å high. Those atoms and that height are the full layer's.", "dft": "Plane-wave PAW DFT, with a cutoff of 540 eV (around which the plane waves fade out), the Γ point alone, Gaussian smearing of 0.01 eV and a dipole correction. Each gas is one molecule in a box, at the same cutoff. Structures were converged on r²SCAN+rVV10's own forces, to 0.05 eV/Å, or at worst 0.1, unless a doubt says otherwise, by our optimiser, in which a learned potential only chooses the next point. Each energy is then a single point with a search for lower electronic states, magnetic ones included. The values in HSE06-D3(BJ), optB88-vdW, rev-vdW-DF2 and ωB97M-V are such single points on r²SCAN+rVV10's structures, and not those methods' own minima or saddles.", "search": "The structures were proposed by the potential PET-MAD (PET-MAD-S 1.6, learned from r²SCAN without spin), with D3(BJ) added. For binding, the whole precursor was dropped on the layer from up to 32 starts, and the lowest were briefly annealed with the layer. A reaction's own start counts as bound too, unless the potential's way in to it has a hump that would hinder it. A lower start behind such a hump is noted, or listed as a reaction if it binds by over 1.8 eV. Each search's energies count from the lowest, in DFT, of a few forms of the layer alone, among them any lower one that it had itself made. These reactions were searched, unless a note says otherwise: the sort that is fastest on the clean face and up to two others, at the roomiest places that the layer leaves, and the likeliest of a few sorts of attack on the inhibitor. For each, the precursor was lowered into the layer from up to 32 starts, held with its bonds half made, and annealed. The lowest structures were climbed to saddles, or scanned along those bonds. Where the top was low, the precursor was also drawn back out by stages, to look for a higher point on its way in. DFT then converged the best path's top and its products, but didn't follow the path between them. A saddle has a negative curvature in DFT along the reacting bonds, and may have soft unstable motions besides. Where none was reached, the top is a structure that springs held, without the springs' energy, which can lie above or below the true saddle. Where the way in has a top too, the values are for the one whose free energy at 500 K is estimated to be higher, and each rate takes whichever is higher by its own method and temperature. One search or more was repeated with springs that keep the face's reacting atoms or the attacked inhibitor in place, as its first path had strayed. That can also bar a real path, such as one that pulls an atom out of the face. A second learned potential also annealed some of the best structures, and its structure is used where DFT found that clearly lower. A lower pose or path, or another reaction altogether, may exist.", "states": "All of these are r²SCAN+rVV10's, unless a key names another method. An atom's number is its place in the cell, and a bonded neighbour is any atom within about 1.3 times the sum of the covalent radii, which at a saddle can be a mere contact. Energies count from the surface before the step, with any arriving gas far away. A slab's gap and edges are those of the whole thin slab at its k-points, surface states and underside included, so they aren't the material's own. The dipole is the whole cell's, and is positive where its positive end is on top. The room above a site is the mean distance to the inhibitors' nearest heavy atom from points 1.5, 3 and 4.5 Å above it, each counted up to 6 Å. Positions are those of the precursor and the atoms that hold it, with the vacuum along +z.", "rates": "Rates are by transition-state theory, from each named method's energies on r²SCAN+rVV10's structures, with a value for each temperature. The spread is the range of the methods' logarithms. rev-vdW-DF2 and optB88-vdW are close kin, so their agreement shows little. Gases are ideal, with their translation, rigid rotation, symmetry number and spin. Calculated vibrations are r²SCAN+rVV10's harmonic ones, of the whole molecule and of the surface's light atoms that it engages. A small imaginary one counts as real, and any under 50 cm⁻¹ is raised to that. Estimated vibrations come from a rule of ours, which turns a gas's rigid motions into soft vibrations and is fitted to calculated ones, so their prefactors are only typical ones. On 919 calculated states, most of them outside that fit, it misses the free energy's thermal part by 12% on average (about 13-fold in a rate at 280 °C), and by far more with bulky ligands, so it's shifted to match a like calculated state where there is one. For a bulky precursor that is bonded or reacting on an insulator's layer, that shift instead comes from fits of ours to how tightly its structure is held, made on about 4,000 calculated states. With each face left out in turn, they miss those states' thermal part by 5% on average (about threefold in a rate at 250 °C). They're less sure in the most crowded states, and at a top that is no saddle. Every site is taken to cover 0.2 nm², to match the calculated one, to ignore its neighbours and to trap each molecule that strikes it while it's empty. Desorption follows from that by detailed balance. “At once” marks a constant over kT/h, about 10¹³ s⁻¹, where this theory fails and no spread is given. A reaction's rate is how fast an unreacted site is converted for good, if that were its only reaction. A product can fall back until its by-product leaves, or until a further step uses it up, which is assumed to take a second. Only the time that a site spends unreacted is counted, so a rate can exceed that step's. The rate includes the wait for a molecule, so it can't exceed the collisions, and methods that all reach that limit may still differ on the barrier. Tunnelling, other conformers and a weakly bound molecule's free gliding are left out, so the spread isn't the whole error. These are single steps on an ideal face, and not rates of growth."}, "known_errors": ["A second check judged r²SCAN+rVV10's mean errors by pass marks that we fixed beforehand. Its measurements are mostly of small molecules, and its desorptions mostly of weakly bound ones, near 200 K. The 55 free-energy barriers to desorption from metals were 22% off, mostly too high, which passes, but is no better than guessing one value for all (rev-vdW-DF2 was 30% off, mostly too low, and misses). Without Au and Ag r²SCAN+rVV10's error is 32%, which would miss. The 31 on bare oxides and graphite were 18% off, which passes (rev-vdW-DF2 was 29% off, and misses). The 20 prefactors of desorption were 1.5 decades off, mostly too high, which only just passes, but is no better than guessing one value for all. The 16 free-energy barriers to a first reaction on metals were 26% off, mostly too low, which misses (rev-vdW-DF2 was 26% off, mostly too low, and misses). The 14 free-energy barriers to a layer's decomposition on metals were 51% off, mostly too high, which misses, and is no better than guessing one value for all (rev-vdW-DF2 was 50% off, and misses). The worst was four times too high, in a perfect layer that left its fragments no free site, and 3 more layers gave no value. The 10 chances that a precursor reacts at a collision were 4.2 decades off, too high in 8, which misses, and is no better than guessing one value for all (rev-vdW-DF2 was 4.0 decades off, too high in 8, and misses). About half of those references are our estimates from the dose that saturates a face, whereas the calculation is for its best site. The 12 chances that H₂ or CH₄ reacts at a collision with a metal were 1.6 decades off, too high in 12, which passes (rev-vdW-DF2 was 1.0 decades off, too high in 10, and passes). The 43 full layers' densities were 27% off, which misses. On metals the outcome was right for 42 of 43 molecules that react on heating, and 18 of 27 that leave whole, which misses. Another 5 of its slowest cases hadn't ended. No rate was checked for a precursor of Mo, Ru or Hf, on a native oxide, or for any precursor on a layer.", "The layer is one packing in a small periodic cell, on an ideal slab, and a missing molecule repeats in every cell. A real layer has a range of gaps, and boundaries and dirt, and can spread aside to make room. A co-reactant can also change it, as by hydrolysing a silane's remaining ligands. So these numbers don't say whether a real film grows. No barrier in a layer has been checked against a measurement.", "Forty cases on layers were searched again, from another seed and with twice the effort. In r²SCAN+rVV10, 76 bound states moved by 0.06 eV on average (5% of the binding), and three were lower by 0.2 to 0.9 eV. 126 reactions' tops moved by 0.15 eV (13% of their mean distance from the gas's level): 12 were lower by 0.2 to 1.3 eV, and 14 higher by 0.2 to 1.0. Both searches share their potentials and their rules for sites, and can miss the same path.", "Outside the rates, energies are electronic ones, extrapolated to no smearing, with no zero-point, thermal or entropy terms and no spin–orbit coupling. They hold for this slab and coverage, and the slab's size wasn't varied for this case.", "These are calculated steps on ideal slabs, and no forecast of whether or where a film grows, even where the methods agree. A rule that we built on such steps called 22 of 50 published cases of selective deposition rightly (44%), where always saying “no selectivity” gets 25."], "doubts": ["This is one patch of 1.2 nm² of one glass, whose sites differ from each other and from other patches'."], "on_the_layer_with_one_molecule_missing": {"the_layer_alone": {"room_above_the_roomiest_site_Å": 3.4, "gap_eV": {"r²SCAN+rVV10": 4.35, "HSE06-D3(BJ)": 5.46}, "band_edges_from_the_vacuum_eV": {"r²SCAN+rVV10": {"highest_filled": -6.29, "lowest_empty": -1.94}, "HSE06-D3(BJ)": {"highest_filled": -6.99, "lowest_empty": -1.53}}, "dipole_e_Å": 0.1}, "binding": {"value": {"quantity": "adsorption energy of the whole precursor, which is negative where it binds", "eV": {"r²SCAN+rVV10": -0.76, "HSE06-D3(BJ)": -0.87, "optB88-vdW": -0.99, "rev-vdW-DF2": -0.61, "ωB97M-V": -0.88}, "agreement": "The slab's 5 methods with dispersion agree on the sign, and span 0.38 eV, or 50% of r²SCAN+rVV10's value."}, "held_by": "no bond or hydrogen bond, going by distances", "shortest_distances_Å": {"its H to the face's H": 2.1}, "height_of_its_Hf_above_the_undisturbed_layer's_highest_heavy_atom_Å": 1.8, "bader_charge_of_the_bound_molecule_e": 0.01}, "reactions": [{"sort": "exchange of its NMe₂ with the face's O–H", "equation": "O–H* + Hf(NMe₂)₄ → O–Hf(NMe₂)₃* + HNMe₂", "outcome": "DFT converged a saddle, which in the learned potential leads from the whole precursor to the products. The top of the way in is no saddle, but a structure with the precursor's bonds to the surface held as at the start of the learned potential's path, which was the highest point on its way in.", "values": [{"quantity": "energy of the saddle, from the layer and the gas apart", "eV": {"r²SCAN+rVV10": -0.38, "HSE06-D3(BJ)": -0.33, "optB88-vdW": -0.46, "rev-vdW-DF2": -0.06, "ωB97M-V": -0.54}, "agreement": "The slab's 5 methods with dispersion agree on the sign, and span 0.48 eV, or 126% of r²SCAN+rVV10's value."}, {"quantity": "barrier, from the bound precursor to the saddle", "eV": {"r²SCAN+rVV10": 0.37, "HSE06-D3(BJ)": 0.54, "optB88-vdW": 0.53, "rev-vdW-DF2": 0.54, "ωB97M-V": 0.34}, "agreement": "The slab's 5 methods with dispersion span 0.20 eV, or 54% of r²SCAN+rVV10's value."}, {"quantity": "that top less the same reaction's on the clean face, each from its own reactants apart, in its own cell and at its own best site, which needn't be the same one", "eV": {"r²SCAN+rVV10": 1.67, "HSE06-D3(BJ)": 1.72, "optB88-vdW": 1.56, "rev-vdW-DF2": 1.61, "ωB97M-V": 1.59}, "agreement": "The slab's 5 methods with dispersion agree on the sign, and span 0.16 eV, or 10% of r²SCAN+rVV10's value."}, {"quantity": "reaction energy with all the products on the surface, from the layer and the gas apart", "eV": {"r²SCAN+rVV10": -1.25, "HSE06-D3(BJ)": -1.21, "optB88-vdW": -1.37, "rev-vdW-DF2": -0.91, "ωB97M-V": -1.57}, "agreement": "The slab's 5 methods with dispersion agree on the sign, and span 0.66 eV, or 53% of r²SCAN+rVV10's value."}, {"quantity": "reaction energy with its last product in the gas, from the layer and the gas apart", "eV": {"r²SCAN+rVV10": -1.03, "HSE06-D3(BJ)": -1.15, "optB88-vdW": -1.18, "rev-vdW-DF2": -0.89, "ωB97M-V": -1.19}, "agreement": "The slab's 5 methods with dispersion agree on the sign, and span 0.30 eV, or 29% of r²SCAN+rVV10's value."}], "states": [{"state": "the top of the way in", "energy_eV": -0.45, "height_of_its_Hf_above_the_undisturbed_layer's_highest_heavy_atom_Å": 1.9}, {"state": "the reaction's top", "energy_eV": -0.38, "lengths_Å": {"H102–N144": 1.45, "Hf133–O101": 2.38, "O101–H102": 1.11, "Hf133–N144": 2.24}, "height_of_its_Hf_above_the_undisturbed_layer's_highest_heavy_atom_Å": 1.0, "bonded_neighbours_Å": {"O101": "H102 1.11, Hf55 2.00, Hf133 2.38", "H102": "O101 1.11, Hf133 2.26"}, "bader_charges_e": {"O101": -1.32, "H102": 0.56, "Hf133": 2.47, "N144": -1.25}, "gap_eV": {"r²SCAN+rVV10": 2.8, "HSE06-D3(BJ)": 3.78}, "dipole_e_Å": 0.19}, {"state": "the products on the surface", "energy_eV": -1.25, "lengths_Å": {"H102–N144": 1.02, "Hf133–O101": 2.11, "O101–H102": 2.35, "Hf133–N144": 2.47}, "height_of_its_Hf_above_the_undisturbed_layer's_highest_heavy_atom_Å": 0.7, "bonded_neighbours_Å": {"O101": "Hf55 1.94, Hf133 2.11", "H102": "N144 1.02"}, "bader_charges_e": {"O101": -1.32, "H102": 0.39, "Hf133": 2.52, "N144": -1.11}, "gap_eV": {"r²SCAN+rVV10": 2.71, "HSE06-D3(BJ)": 3.7}, "dipole_e_Å": 0.33}, {"state": "the surface without what leaves", "energy_eV": -1.03, "lengths_Å": {"Hf133–O101": 1.99}, "height_of_its_Hf_above_the_undisturbed_layer's_highest_heavy_atom_Å": 0.5, "bonded_neighbours_Å": {"O101": "Hf55 1.96, Hf133 1.99", "Hf133": "O101 1.99, N162 2.03, N153 2.04, N135 2.04"}, "bader_charges_e": {"O101": -1.32, "Hf133": 2.47}, "gap_eV": {"r²SCAN+rVV10": 2.94, "HSE06-D3(BJ)": 3.95}, "dipole_e_Å": 0.27}]}, {"sort": "a reaction in which the face's O–H bond parts", "equation": "Hf(NMe₂)₄ → HfC₈H₂₄N₄(H)*, with what it took from the face in brackets", "outcome": "DFT converged a saddle, which in the learned potential leads from the whole precursor to the products. On the way in between the inhibitors, the potential found no hump that lay above both its own top of the reaction and a level 1.1 eV under the gas.", "doubts": ["Some of these results are doubtful; see the notes after them."], "values": [{"quantity": "energy of the saddle, from the layer and the gas apart", "eV": {"r²SCAN+rVV10": 0.01, "HSE06-D3(BJ)": 0.03, "optB88-vdW": -0.15, "rev-vdW-DF2": 0.24, "ωB97M-V": 0.01}, "agreement": "The slab's 5 methods with dispersion disagree on the sign, and span 0.39 eV."}, {"quantity": "barrier, from the bound precursor to the saddle", "eV": {"r²SCAN+rVV10": 0.76, "HSE06-D3(BJ)": 0.91, "optB88-vdW": 0.84, "rev-vdW-DF2": 0.84, "ωB97M-V": 0.89}, "agreement": "The slab's 5 methods with dispersion span 0.15 eV, or 20% of r²SCAN+rVV10's value."}, {"quantity": "reaction energy with all the products on the surface, from the layer and the gas apart", "eV": {"r²SCAN+rVV10": -0.6, "HSE06-D3(BJ)": -0.61, "optB88-vdW": -0.86, "rev-vdW-DF2": -0.44, "ωB97M-V": -0.69}, "agreement": "The slab's 5 methods with dispersion agree on the sign, and span 0.42 eV, or 70% of r²SCAN+rVV10's value."}], "states": [{"state": "the reaction's top", "energy_eV": 0.01, "lengths_Å": {"N162–H95": 1.3, "O94–H95": 1.24}, "height_of_its_Hf_above_the_undisturbed_layer's_highest_heavy_atom_Å": 1.0, "bonded_neighbours_Å": {"H95": "O94 1.24, N162 1.30"}, "bader_charges_e": {"O94": -1.32, "H95": 0.57, "N162": -1.17}, "gap_eV": {"r²SCAN+rVV10": 3.78, "HSE06-D3(BJ)": 4.71}, "dipole_e_Å": 0.83}, {"state": "the products on the surface", "energy_eV": -0.6, "lengths_Å": {"N162–H95": 1.02, "O94–H95": 3.57}, "height_of_its_Hf_above_the_undisturbed_layer's_highest_heavy_atom_Å": 1.7, "bonded_neighbours_Å": {"O94": "Hf84 1.98, Hf55 2.00", "H95": "N162 1.02"}, "bader_charges_e": {"O94": -1.3, "H95": 0.4, "N162": -1.17}, "gap_eV": {"r²SCAN+rVV10": 3.65, "HSE06-D3(BJ)": 4.3}, "dipole_e_Å": 1.45}], "notes_on_the_results": {"doubts": ["Its product has a HfC₈H₂₅N₄ with no bond to the face or the layer. Whether that would stay wasn't calculated."]}}, {"sort": "an attack across the Si–O bond that anchors the inhibitor", "equation": "O–[C₂H₆ClSi]* + Hf(NMe₂)₄ → O–Hf(NMe₂)₃* + [C₂H₆ClSi]NMe₂"}], "not_searched": ["The clean face's reaction Hf(NMe₂)₄ → Hf(NMe₂)₃* + NMe₂* wasn't searched here."], "rates": {"celsius": [150, 250, 350], "gas_pressure_Pa": 10, "log10_collisions_with_a_site_per_second": [4.1, 4.1, 4.0], "the_whole_molecule": {"vibrations": "estimated", "entropy_of_adsorption_J_per_mol_K_at_250_C_and_1_bar": -215, "desorption": {"log10_prefactor_per_second_at_250_C": 19.1, "arrhenius_activation_energy_eV_at_250_C": {"r²SCAN+rVV10": 0.64, "optB88-vdW": 0.88, "HSE06-D3(BJ)": 0.76, "ωB97M-V": 0.77}, "log10_rate_constant_per_second": {"r²SCAN+rVV10": [11.4, 12.9, "at once"], "rev-vdW-DF2": ["at once", "at once", "at once"], "optB88-vdW": [8.6, 10.6, 12.0], "HSE06-D3(BJ)": [10.0, 11.8, 12.9], "ωB97M-V": [9.9, 11.7, 12.9]}}, "log10_share_of_sites_taken_if_it_did_not_react": {"r²SCAN+rVV10": [-7.3, -8.8, -9.8], "rev-vdW-DF2": [-9.1, -10.3, -11.1], "optB88-vdW": [-4.5, -6.5, -7.9], "HSE06-D3(BJ)": [-5.9, -7.7, -8.9], "ωB97M-V": [-5.8, -7.6, -8.8], "spread": [4.6, 3.8, 3.2]}}, "reactions": [{"equation": "O–H* + Hf(NMe₂)₄ → O–Hf(NMe₂)₃* + HNMe₂", "vibrations": "calculated and estimated", "over_its_transition_state_from_the_bound_molecule": {"log10_prefactor_per_second_at_250_C": 8.7, "arrhenius_activation_energy_eV_at_250_C": {"r²SCAN+rVV10": 0.32, "rev-vdW-DF2": 0.49, "optB88-vdW": 0.48, "HSE06-D3(BJ)": 0.49, "ωB97M-V": 0.29}, "log10_rate_constant_per_second": {"r²SCAN+rVV10": [4.8, 5.6, 6.1], "rev-vdW-DF2": [2.8, 4.0, 4.7], "optB88-vdW": [3.0, 4.1, 4.8], "HSE06-D3(BJ)": [2.9, 4.0, 4.7], "ωB97M-V": [5.3, 5.9, 6.4], "spread": [2.5, 1.9, 1.7]}}, "log10_reverse_rate_constant_per_second": {"r²SCAN+rVV10": [3.7, 5.5, 6.7], "rev-vdW-DF2": [4.1, 5.8, 6.9], "optB88-vdW": [3.3, 5.1, 6.4], "HSE06-D3(BJ)": [3.7, 5.5, 6.6], "ωB97M-V": [1.8, 4.0, 5.4], "spread": [2.3, 1.8, 1.5]}, "desorption_of_its_by_product": "at once", "log10_chance_that_a_colliding_molecule_reacts_before_it_leaves": {"r²SCAN+rVV10": [-6.6, -7.3, -7.8], "rev-vdW-DF2": [-10.4, -10.4, -10.4], "optB88-vdW": [-5.6, -6.6, -7.2], "HSE06-D3(BJ)": [-7.2, -7.8, -8.2], "ωB97M-V": [-4.7, -5.8, -6.5], "spread": [5.7, 4.6, 3.9]}, "log10_rate_per_site_per_second_if_it_were_the_only_reaction": {"r²SCAN+rVV10": [-2.5, -3.2, -3.8], "rev-vdW-DF2": [-6.2, -6.3, -6.3], "optB88-vdW": [-1.5, -2.5, -3.1], "HSE06-D3(BJ)": [-3.0, -3.7, -4.2], "ωB97M-V": [-0.6, -1.7, -2.5], "spread": [5.6, 4.6, 3.8]}}, {"equation": "Hf(NMe₂)₄ → HfC₈H₂₄N₄(H)*, with what it took from the face in brackets", "vibrations": "estimated", "over_its_transition_state_from_the_bound_molecule": {"log10_prefactor_per_second_at_250_C": 10.2, "log10_rate_constant_per_second": {"r²SCAN+rVV10": [1.8, 3.4, 4.5], "rev-vdW-DF2": [0.9, 2.6, 3.8], "optB88-vdW": [0.8, 2.6, 3.8], "HSE06-D3(BJ)": [0.1, 2.0, 3.3], "ωB97M-V": [0.3, 2.1, 3.4], "spread": [1.7, 1.4, 1.2]}}, "log10_rate_per_site_per_second_if_it_were_the_only_reaction": {"r²SCAN+rVV10": [-12.0, -13.0, -13.7], "rev-vdW-DF2": [-13.9, -14.6, -15.0], "optB88-vdW": [-8.9, -10.5, -11.6], "HSE06-D3(BJ)": [-11.8, -12.9, -13.6], "ωB97M-V": [-10.9, -12.1, -13.0], "spread": [5.0, 4.1, 3.4]}}, {"equation": "O–[C₂H₆ClSi]* + Hf(NMe₂)₄ → O–Hf(NMe₂)₃* + [C₂H₆ClSi]NMe₂, where the inhibitor's group is in square brackets", "vibrations": "estimated", "over_its_transition_state_from_the_bound_molecule": {"log10_prefactor_per_second_at_250_C": 7.2, "log10_rate_constant_per_second": {"r²SCAN+rVV10": [-13.7, -9.7, -7.0], "rev-vdW-DF2": [-14.0, -9.9, -7.2], "optB88-vdW": [-13.5, -9.5, -6.8], "HSE06-D3(BJ)": [-16.4, -11.9, -8.8], "ωB97M-V": [-12.2, -8.5, -6.0], "spread": [4.2, 3.4, 2.8]}}, "log10_rate_per_site_per_second_if_it_were_the_only_reaction": {"r²SCAN+rVV10": [-21.0, -18.5, -16.8], "rev-vdW-DF2": [-23.1, -20.2, -18.2], "optB88-vdW": [-18.0, -16.1, -14.8], "HSE06-D3(BJ)": [-22.3, -19.6, -17.7], "ωB97M-V": [-18.0, -16.1, -14.8], "spread": [5.1, 4.1, 3.4]}}]}}, "run_times": ["annealing of the layer with the learned potential PET-MAD and D3(BJ), 2 runs (132 to 141 atoms): 258 to 301 s each on 16 vCPUs (Intel Xeon).", "search for the precursor's poses on the layer with the learned potential PET-MAD and D3(BJ), 2 runs (169 to 178 atoms): 683 to 1,024 s each on 16 vCPUs (AMD EPYC, Intel Xeon).", "search for the precursor's reaction in the layer with the learned potential PET-MAD and D3(BJ), 7 runs (169 to 178 atoms): 2,207 to 4,837 s each on 16 vCPUs (AMD EPYC, Intel Xeon).", "r²SCAN+rVV10 relaxation of a molecule in the DFT code, with the learned potential PET-MAD choosing the steps (37 atoms): 101 s on 16 vCPUs (AMD EPYC).", "r²SCAN+rVV10 single point of a molecule in the DFT code, with a search for lower electronic states (37 atoms): 54 s on 16 vCPUs (AMD EPYC).", "r²SCAN+rVV10 relaxation, with the learned potential PET-MAD choosing the steps, 27 runs (132 to 178 atoms): 31 to 834 s each on 16 vCPUs (AMD EPYC, Intel Xeon).", "anneals by molecular dynamics, and relaxations with a learned potential, and not DFT, 10 runs (169 to 178 atoms): 46 to 170 s each on one shared H100.", "r²SCAN+rVV10 single point, with a search for lower electronic states, 21 runs (132 to 178 atoms): 138 to 490 s each on 16 vCPUs (AMD EPYC, Intel Xeon).", "r²SCAN+rVV10 search for a saddle in the DFT code, with the learned potential PET-MAD choosing the steps, 9 runs (169 to 178 atoms): 108 to 1,699 s each on 16 vCPUs (AMD EPYC, Intel Xeon).", "r²SCAN+rVV10 relaxation of a molecule in the DFT code, with the learned potential PET-MAD choosing the steps, 3 runs (10 to 19 atoms): 20 to 48 s each on 8 vCPUs (AMD EPYC).", "r²SCAN+rVV10 single point of a molecule in the DFT code, with a search for lower electronic states, 3 runs (10 to 19 atoms): 21 to 49 s each on 8 vCPUs (AMD EPYC, Intel Xeon).", "rev-vdW-DF2 single point, with a search for lower electronic states, 2 runs (132 to 141 atoms): 75 to 148 s each on 16 vCPUs (AMD EPYC, Intel Xeon).", "optB88-vdW single point, with a search for lower electronic states, 2 runs (132 to 141 atoms): 71 to 93 s each on 16 vCPUs (AMD EPYC).", "HSE06-D3(BJ) single point, with a search for lower electronic states, 2 runs (132 to 141 atoms): 453 to 1,375 s each on 16 vCPUs (AMD EPYC, Intel Xeon).", "ωB97M-V single point, with a search for lower electronic states, 2 runs (132 to 141 atoms): 2,110 to 6,427 s each on 16 vCPUs (AMD EPYC, Intel Xeon).", "rev-vdW-DF2 single point of a molecule in the DFT code, with a search for lower electronic states (37 atoms): 31 s on 16 vCPUs (AMD EPYC).", "optB88-vdW single point of a molecule in the DFT code, with a search for lower electronic states (37 atoms): 23 s on 16 vCPUs (AMD EPYC).", "HSE06-D3(BJ) single point of a molecule in the DFT code, with a search for lower electronic states (37 atoms): 22 s on one H200.", "ωB97M-V single point of a molecule in the DFT code, with a search for lower electronic states (37 atoms): 55 s on one H200.", "rev-vdW-DF2 single point of a molecule in the DFT code, with a search for lower electronic states, 3 runs (10 to 19 atoms): 14 to 76 s each on 8 vCPUs (AMD EPYC, Intel Xeon).", "optB88-vdW single point of a molecule in the DFT code, with a search for lower electronic states, 3 runs (10 to 19 atoms): 15 to 76 s each on 8 vCPUs (AMD EPYC, Intel Xeon).", "HSE06-D3(BJ) single point of a molecule in the DFT code, with a search for lower electronic states, 2 runs (10 to 19 atoms): 18 to 87 s each on 8 vCPUs (AMD EPYC, Intel Xeon).", "ωB97M-V single point of a molecule in the DFT code, with a search for lower electronic states, 2 runs (10 to 19 atoms): 42 to 190 s each on 8 vCPUs (AMD EPYC, Intel Xeon).", "HSE06-D3(BJ) single point of a molecule in the DFT code, with a search for lower electronic states (19 atoms): 68 s on 16 vCPUs (Intel Xeon).", "ωB97M-V single point of a molecule in the DFT code, with a search for lower electronic states (19 atoms): 309 s on 16 vCPUs (Intel Xeon).", "rev-vdW-DF2 single points on 9 structures in the DFT code, with a search for lower electronic states (178 atoms): 1,130 s on 16 vCPUs (Intel Xeon).", "optB88-vdW single points on 9 structures in the DFT code, with a search for lower electronic states (178 atoms): 628 s on 16 vCPUs (AMD EPYC).", "HSE06-D3(BJ) single points on 9 structures in the DFT code, with a search for lower electronic states (178 atoms): 15,372 s on 16 vCPUs (Intel Xeon).", "ωB97M-V single points on 9 structures in the DFT code, with a search for lower electronic states (178 atoms): 18,294 s on 16 vCPUs (AMD EPYC).", "r²SCAN+rVV10 force constants by finite differences in the DFT code, 14 runs (37 to 178 atoms): 202 to 4,054 s each on 16 vCPUs (AMD EPYC, Intel Xeon).", "r²SCAN+rVV10 held relaxation, with the learned potential PET-MAD choosing the steps (169 atoms): 112 s on 16 vCPUs (Intel Xeon).", "rev-vdW-DF2 single points on 10 structures in the DFT code, with a search for lower electronic states (169 atoms): 850 s on 16 vCPUs (AMD EPYC).", "optB88-vdW single points on 10 structures in the DFT code, with a search for lower electronic states (169 atoms): 637 s on 16 vCPUs (AMD EPYC).", "HSE06-D3(BJ) single points on 10 structures in the DFT code, with a search for lower electronic states (169 atoms): 5,584 s on 16 vCPUs (AMD EPYC).", "ωB97M-V single points on 10 structures in the DFT code, with a search for lower electronic states (169 atoms): 18,542 s on 16 vCPUs (AMD EPYC)."]}